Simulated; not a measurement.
{"formula": "Y4PS3", "space_group": "I4/mmm", "property": "plasma frequency and Fermi velocity", "method": {"name": "r²SCAN", "program": "The DFT code and BoltzTraP2 26.3.1", "known_error": "In our tests on 28 metals, its plasma frequencies missed the measured ones by 13% in the median and were mostly too high, most of all in the magnets Fe and FeSn, at 1.7 and 2.6 times the measured."}, "notes": ["BoltzTraP2 interpolated the bands from 114 irreducible k-points. The sums over the Fermi surface are at 300 K, without spin–orbit coupling. The plasma frequency is Drude's, unscreened. All electrons are taken to have one mean free path λ, which isn't calculated. Correlations that make electrons heavier are left out."], "structure": {"cell": {"a": 5.563, "c": 11.145}, "sites": [["Y", "4c", 0, 0.5, 0], ["Y", "4e", 0, 0, 0.2441], ["P", "2a", 0, 0, 0], ["S", "2b", 0, 0, 0.5], ["S", "4d", 0, 0.5, 0.25]], "relaxed_in": "r²SCAN", "starting_structure": "a calculated one from the Alexandria database"}, "values": {"plasma_frequency_eV": 5.36, "rms_fermi_velocity_1e5_m_per_s": 7.91, "resistivity_times_mean_free_path_1e-16_ohm_m2": 14.4, "lowest_plasma_frequency_eV": 3.97, "highest_plasma_frequency_eV": 5.93, "resistivity_times_mean_free_path_along_best_axis_1e-16_ohm_m2": 12.1, "resistivity_times_mean_free_path_along_worst_axis_1e-16_ohm_m2": 23.5}, "ground_state": {"method": "r²SCAN", "program": "dft", "energy_above_hull_meV_per_atom": 0, "magnetic_order": "none"}, "notes_on_the_results": {"notes": ["The plasma frequency is 5.93 eV in the ab plane and 3.97 along c, with a root mean square of 5.36. On their own k-mesh, these sums have 0.38 states per eV and atom at the Fermi level.", "The resistivity times λ is 12.1 × 10⁻¹⁶ Ω m² in the ab plane and 23.5 along c, with a harmonic mean of 14.4."]}, "run_times": {"this_property": ["r²SCAN single point with band energies, 2 runs (8 atoms, 245 k-points): 13 s (bands at 114 k-points) and 17 s (bands at 50 k-points) on 4 vCPUs (AMD EPYC).", "r²SCAN single point with band energies (8 atoms, 245 k-points, bands at 320 k-points): 12 s on 16 vCPUs (AMD EPYC).", "BoltzTraP2, band interpolation and Boltzmann transport, 2 runs (8 atoms): 12 s (5 bands, 50 irreducible k-points) and 12 s (6 bands, 114 irreducible k-points) on 4 vCPUs (AMD EPYC).", "Together these used 6.8 vCPU-minutes."]}}